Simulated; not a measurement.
{"formula": "Mg(ClO3)2·6H2O", "space_group": "P2_1/c", "property": "electric field gradients and quadrupole couplings", "method": {"name": "r²SCAN+rVV10", "program": "dft", "known_error": "In our tests on 74 crystals, 83 quadrupole couplings of various elements lay typically 10% from the measured ones, and within 25% four times in five, though small ones can be far off."}, "notes": ["The gradients are for atoms at rest. Vzz is the tensor's principal value of largest size. A coupling is the size of eQVzz/h, for the isotope's tabulated quadrupole moment Q (Stone, IAEA, INDC(NDS)-0833, 2021). A site's number counts its element's sites in the structure's order.", "Our tests had no ²H. Where water or a CH₃, NH₃ or NH₄ group turns, a measured coupling is an average, and can be far smaller.", "The remaining notes are on the crystal's structure and ground state.", "In a crystal of molecules, the gap in r²SCAN+rVV10 was typically 35 to 45% narrower than by G₀W₀ in our tests."], "structure": {"cell": {"a": 6.281, "b": 6.448, "c": 13.424, "beta": 99.01}, "sites": [["Mg", "2a", 0, 0, 0], ["H", "4e", 0.0702, 0.089, 0.2031], ["H", "4e", 0.1688, 0.6483, 0.3439], ["H", "4e", 0.1758, 0.1651, 0.4214], ["H", "4e", 0.1647, 0.1114, 0.5337], ["H", "4e", 0.3484, 0.7094, 0.5854], ["H", "4e", 0.4161, 0.0266, 0.0786], ["Cl", "4e", 0.4766, 0.5527, 0.8018], ["O", "4e", 0.0412, 0.5716, 0.3553], ["O", "4e", 0.1054, 0.2023, 0.4785], ["O", "4e", 0.3, 0.3985, 0.8073], ["O", "4e", 0.313, 0.5782, 0.5508], ["O", "4e", 0.3205, 0.5417, 0.1447], ["O", "4e", 0.4301, 0.7645, 0.3631]], "relaxed_in": "r²SCAN+rVV10", "starting_structure": "a calculated one from the Materials Project"}, "values": {"sites": {"Mg": {"Vzz_1e21_V_per_m2": -0.44, "asymmetry": 0.69, "isotope": "25Mg", "quadrupole_coupling_size_MHz": 2.13, "highest_NQR_line_MHz": 0.593}, "H1": {"Vzz_1e21_V_per_m2": 3.74, "asymmetry": 0.14, "isotope": "2H", "quadrupole_coupling_size_MHz": 0.259, "highest_NQR_line_MHz": 0.203}, "H2": {"Vzz_1e21_V_per_m2": 3.69, "asymmetry": 0.13, "isotope": "2H", "quadrupole_coupling_size_MHz": 0.255, "highest_NQR_line_MHz": 0.2}, "H3": {"Vzz_1e21_V_per_m2": 3.74, "asymmetry": 0.13, "isotope": "2H", "quadrupole_coupling_size_MHz": 0.258, "highest_NQR_line_MHz": 0.202}, "H4": {"Vzz_1e21_V_per_m2": 3.81, "asymmetry": 0.13, "isotope": "2H", "quadrupole_coupling_size_MHz": 0.263, "highest_NQR_line_MHz": 0.206}, "H5": {"Vzz_1e21_V_per_m2": 3.69, "asymmetry": 0.13, "isotope": "2H", "quadrupole_coupling_size_MHz": 0.255, "highest_NQR_line_MHz": 0.2}, "H6": {"Vzz_1e21_V_per_m2": 3.92, "asymmetry": 0.12, "isotope": "2H", "quadrupole_coupling_size_MHz": 0.271, "highest_NQR_line_MHz": 0.211}, "Cl": {"Vzz_1e21_V_per_m2": -28.9, "asymmetry": 0.02, "Vzz_axis": "at 67° to its shortest bond (to O)", "isotope": "35Cl", "quadrupole_coupling_size_MHz": 57.1, "highest_NQR_line_MHz": 28.6}, "O1": {"Vzz_1e21_V_per_m2": -14.3, "asymmetry": 0.75, "isotope": "17O", "quadrupole_coupling_size_MHz": 8.87, "highest_NQR_line_MHz": 2.44}, "O2": {"Vzz_1e21_V_per_m2": -14.9, "asymmetry": 0.72, "isotope": "17O", "quadrupole_coupling_size_MHz": 9.22, "highest_NQR_line_MHz": 2.56}, "O3": {"Vzz_1e21_V_per_m2": 18.8, "asymmetry": 0.05, "isotope": "17O", "quadrupole_coupling_size_MHz": 11.6, "highest_NQR_line_MHz": 3.49}, "O4": {"Vzz_1e21_V_per_m2": -14.6, "asymmetry": 0.77, "isotope": "17O", "quadrupole_coupling_size_MHz": 9.06, "highest_NQR_line_MHz": 2.49}, "O5": {"Vzz_1e21_V_per_m2": 18.8, "asymmetry": 0.13, "isotope": "17O", "quadrupole_coupling_size_MHz": 11.7, "highest_NQR_line_MHz": 3.48}, "O6": {"Vzz_1e21_V_per_m2": 18.8, "asymmetry": 0.15, "isotope": "17O", "quadrupole_coupling_size_MHz": 11.6, "highest_NQR_line_MHz": 3.48}}}, "ground_state": {"method": "r²SCAN+rVV10", "program": "dft", "energy_above_hull_meV_per_atom": 43, "magnetic_order": "none"}, "notes_on_the_results": {"notes": ["Among the atoms of Cl, Vzz lies along 2 different directions.", "By Löwdin's projections, Cl's p orbital along the axis of Vzz holds 1.49 electrons, and the two across it 0.96 each on average. These counts move charge from anions to cations, so they compare only between sites with like neighbours, and to about 0.03 electron. In our tests such counts followed large changes of a gradient, but not always those of about 10%."]}, "run_times": {"this_property": ["r²SCAN+rVV10 single point with electric field gradients (54 atoms, 72 k-points): 17 s on 16 vCPUs (Intel Xeon).", "r²SCAN+rVV10 single point (54 atoms, 72 k-points): 22 s on 16 vCPUs (AMD EPYC).", "Together these used 10 vCPU-minutes."]}}